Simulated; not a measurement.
{"formula": "Pd6Au5Bi", "space_group": "Immm", "property": "optical response and colour of a metal", "method": {"name": "r²SCAN", "program": "dft", "known_error": "In our tests on 21 metals, its reflectance near 633 nm missed the measured one by 4 percentage points in the median, but by 19 to 28 in copper, TiN and AuAl₂, and in an earlier test by 38 in VN."}, "notes": ["The spectrum is that of independent particles, without local fields or spin–orbit coupling. The free electrons' damping isn't calculated, but taken as 0.1 eV. The transitions between bands are smeared by 0.1 eV, and their lifetimes, which would smooth peaks and dips, are left out.", "A reflectance is a flat surface's at normal incidence, and the colour is that of its mirror reflection in daylight. They and ε are means over polarisations. The film is free-standing and has that mean ε, and the sunlight is AM1.5G. The sphere is far smaller than the wavelength, and a value for a range is a mean over photon energy.", "r²SCAN puts the filled d bands of Au too high, so any transitions from them begin too low, in a true metal by some tenths of an eV.", "The lowest plasmon is taken as the first energy at which ε₁ rises through zero with an ε₂ under 2, or under 5 if that zero is sharp."], "structure": {"cell": {"a": 4.261, "b": 7.467, "c": 12.658}, "sites": [["Pd", "4g", 0, 0.2532, 0], ["Pd", "8l", 0, 0.2464, 0.3353], ["Au", "2b", 0, 0.5, 0.5], ["Au", "4i", 0, 0, 0.1645], ["Au", "4j", 0.5, 0, 0.3219], ["Bi", "2c", 0.5, 0.5, 0]], "relaxed_in": "r²SCAN", "starting_structure": "a calculated one from the Alexandria database"}, "values": {"unscreened_plasma_energy_of_free_electrons_eV": 4.59, "least_unscreened_plasma_energy_over_polarisations_eV": 4.05, "polarisation_of_plasmon_and_onset": "along b", "lowest_plasmon_eV": null, "interband_onset_eV": null, "reflectance_percent": {"450 nm": 54, "550 nm": 60, "633 nm": 64, "650 nm": 64}, "permittivity_at_633_nm": {"ε1": -8.9, "ε2": 19}, "interband_ε2": {"0.5 eV": 85, "0.75 eV": 53, "1 eV": 41, "1.25 eV": 32, "1.5 eV": 28, "2 eV": 18, "3 eV": 11, "5 eV": 6.0}, "plasmonic_quality_−ε1/ε2_at_633_nm": 0.46, "colour_CIELAB": {"L*": 82, "a*": 1, "b*": 5, "C*": 5}, "sunlight_absorbed_by_an_opaque_piece_percent": 35, "daylight_through_a_10_nm_film_percent": 26, "width_of_hyperbolic_range_eV": 0.0, "absorption_of_a_small_sphere_in_water_um2_per_um3": {"400 to 700 nm": 19, "700 to 1350 nm": 4.3}, "mean_interband_ε2_from_800_to_2500_nm": 44}, "ground_state": {"method": "r²SCAN", "program": "dft", "energy_above_hull_meV_per_atom": 0, "magnetic_order": "none"}, "notes_on_the_results": {"notes": ["The free electrons' plasma energy is 4.59 eV (4.3 along a, 5.3 along b and 4.0 along c). The plasmon is given for light polarised along b, where the crystal conducts best. That polarisation's ε₁ first rises through zero at 5.81 eV, but with an ε₂ of 5.1 that is too damped to count as a plasmon. That polarisation has no plasmon up to 24 eV.", "For light polarised along b, the ε₂ of the transitions between bands is already over 1 at 0.3 eV, the lowest energy that is looked at, so no onset is given.", "At 633 nm, depending on the polarisation, it reflects 62% along a, 64% along b and 65% along c, a contrast of 3 points.", "The absorption of a small sphere of it in water has no strong, clear peak between 0.5 and 5 eV, but rises to 73 μm² per μm³ by 5 eV. The sphere's plasmon needs ε₁ near −3.5 and a small ε₂.", "From 5.81 eV to 6.02 eV, ε₁ is negative for one polarisation and positive for another. But to count as hyperbolic it has to be larger in size than ε₂ in both, and no such range is 0.05 eV wide. Within that stretch it comes nearest at 5.92 eV, where ε is −0.25 + 5.6i along a, 0.06 + 5.1i along b and −0.21 + 5.1i along c."]}, "run_times": {"this_property": ["r²SCAN single point with independent-particle optics (12 atoms, 300 k-points, 150-point k-mesh for the optics, 201 bands, k·p interpolation between the k-points): 3.0 min on 4 vCPUs (AMD EPYC)."]}}